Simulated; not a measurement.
{"formula": "TiPdPb", "space_group": "F-43m", "property": "effective masses", "method": {"name": "r²SCAN without spin–orbit coupling or phonons, as the bare bands' conductivity masses, averaged over each edge's carriers at 300 K", "program": "The DFT code and BoltzTraP2 26.3.1", "known_error": "In our tests against HSE06 with spin–orbit coupling, r²SCAN's mean masses were 8% off for the electrons of 12 semiconductors and 13% off for the holes of nine, which were mostly too light."}, "notes": ["The distance to the next band is the least at one k-point, among the states within 0.1 eV of the edge.", "Spin–orbit coupling on its heavy atoms can change the masses markedly.", "Spin–orbit coupling splits a degenerate valence top, and in our tests on nine cubic crystals made the holes' density-of-states mass 1.8 times lighter.", "The remaining notes are on the crystal's structure and ground state.", "Without spin–orbit coupling, the gap in r²SCAN of a compound of Pb, Bi or Po can be far wider than the real one, as it is in PbTe and Bi₂Te₃."], "values": {"electron_mass_mₑ": 1.0, "electron_density_of_states_mass_mₑ": 2.3, "effective_density_of_conduction_states_at_300_K_per_cm3": 8.7e+19, "conduction_bottom_at": "X", "distance_to_the_next_conduction_band_eV": 0.33, "hole_mass_mₑ": 1.2, "hole_density_of_states_mass_mₑ": 3.4, "effective_density_of_valence_states_at_300_K_per_cm3": 1.6e+20, "valence_top_at": "Γ", "distance_to_the_next_valence_band_eV": 0.0}, "structure": {"cell": {"a": 6.268}, "sites": [["Ti", "4a", 0, 0, 0], ["Pd", "4c", 0.25, 0.25, 0.25], ["Pb", "4b", 0.5, 0.5, 0.5]], "relaxed_in": "r²SCAN", "starting_structure": "a calculated one from the Alexandria database"}, "ground_state": {"method": "r²SCAN", "program": "dft", "energy_above_hull_meV_per_atom": 0, "magnetic_order": "none"}, "notes_on_the_results": {"notes": ["Three bands meet at the valence top, to within 5 meV."]}, "run_times": {"this_property": ["r²SCAN single point with band energies, 7 runs (3 atoms, 7×7×7 k-mesh): from 4 s (bands at 45 k-points) to 12 s (bands at 320 k-points) on 4 vCPUs (Intel Xeon), summing to 48 s.", "BoltzTraP2, band interpolation and Boltzmann transport (3 atoms, 5 bands, 559 irreducible k-points): 45 s on 4 vCPUs (AMD EPYC).", "Together these used 6.2 vCPU-minutes."]}}